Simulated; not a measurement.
{"fragment": "HMe-amd", "formula": "C4H10N2", "abbreviations": {"HMe-amd": "N,N'-dimethylacetamidine, C4H10N2"}, "face": "IrAl(110)", "about": "Part of a network of reactions for the thermal atomic layer deposition of IrAl on itself. The slab was cut from the crystal at rev-vdW-DF2's lattice (a = 3.006 Å), and is 6.5 Å thick, with its lowest 50% of atoms held and Al and Ir outermost. In rev-vdW-DF2 it had the lowest surface energy, by only 1 to 3%, of 8 endings of 5 low-index faces that aren't polar, each in its smallest cell, at chemical potentials midway between those of the film's equilibria with its two neighbouring solids. In rev-vdW-DF2's tests of this slab with Cl, CO and an adatom, a finer k-mesh than the energies' moved an energy of adsorption by up to 0.04 eV (2.2%), a wider cell (where the site was the same) by 0.02 eV (1.0%), and more held layers by 0.08 eV (4.1%), where the percentages are of those energies' mean size.", "method": "Plane-wave PAW DFT. rev-vdW-DF2 made the structures and vibrations, from starts that learned potentials proposed, and r²SCAN+rVV10, optB88-vdW and RPBE are single points on those structures. optB88-vdW is close kin to rev-vdW-DF2, so their agreement shows little, and RPBE has no dispersion, so it binds large fragments too weakly. A star marks what is adsorbed. Each fragment is alone in its cell on a clean face, where a film that grows is crowded and rough. Energies are electronic, with no zero-point energy unless they say so. The slab is Al32Ir32, with its lowest 32 atoms held, in a cell of 1.02 nm² by 22.5 Å, with a dipole correction. Its k-mesh is 2×2 shifted for structures and 3×3 for energies, which are extrapolated from a Gaussian smearing of 0.2 eV. Each energy had a search for lower electronic states. rev-vdW-DF2's also tested for a magnet, and the other methods have spin only where it found one. Free molecules and solids were relaxed in rev-vdW-DF2 too, in cells and meshes of their own, and each method has one cutoff for them and the slab. Atoms count as bonded within 1.22 times the sum of their covalent radii plus 0.1 Å, and hollows of different stacking aren't told apart. Wavenumbers are with the slab held still, so by the reduced mass the stretch of a bond to one of its atoms is too low, by up to about half where that atom is much the lighter.", "search": "The learned potential PET-MAD relaxed 112 starts, which were made by docking it at random sites. It then tried 96 changes to the lowest. Another learned potential relaxed 144 more starts. DFT relaxed 5 of the proposed structures.", "known_errors": ["Against 9 binding energies of H, O and small molecules on Ru, Rh and Ir, derived from measurements, the mean absolute error was 0.33 eV (29% of the mean size) in rev-vdW-DF2, 0.49 (43%) in r²SCAN+rVV10, 0.33 (29%) in optB88-vdW and 0.29 (25%) in RPBE. In rev-vdW-DF2, all of them were too strong. RPBE's error is mostly that of NH₃ and two alkanes, which it binds too weakly or not at all. In rev-vdW-DF2, 7 differences between them of over 0.2 eV (0.61 on average) were 25% off, and 100% had the right sign. So rev-vdW-DF2 missed our pass mark (0.2 eV and 25%, with differences under 50% off and 85% right in sign). Trends between faces are barely tested. No measured case had a halogen, a precursor or a large ligand, or was on Mo or a compound.", "A random 75 early fragments were searched again, about three times as hard and from another seed. In rev-vdW-DF2 that found a state over 0.1 eV lower (3% of a mean formation energy) in 6 of them, by at most 0.8 eV. The larger ones among them had had about 50 to 65 starts on PET-MAD, where later ones have 112."], "adsorption_energy_eV": {"reaction": "HMe-amd(g) → HMe-amd*", "rev-vdW-DF2": -1.66, "r²SCAN+rVV10": -1.83, "optB88-vdW": -1.68, "RPBE": -0.07, "range": "1.76 eV, 134% of their mean size (0.17 eV without RPBE)", "signs": "agree"}, "formation_energy_eV": {"reaction": "4 CH4(g) + 2 NH3(g) → HMe-amd* + 6 H2(g)", "rev-vdW-DF2": 2.88, "r²SCAN+rVV10": 3.32, "optB88-vdW": 2.81, "RPBE": 5.25, "range": "2.44 eV, 68% of their mean size (0.51 eV without RPBE)", "signs": "agree"}, "desorption": {"about": "Whole, by detailed balance with an ideal gas, assuming that every collision sticks with no barrier, on 15 sites a nm². It may react sooner. The adsorbate's atoms vibrate harmonically on a rigid slab, with imaginary modes and those under 50 cm⁻¹ raised to that, which understates the entropy of what is loosely bound.", "°C": [200, 300, 400], "rev-vdW-DF2_zero_point_change_on_adsorbing_eV": 0.06, "free_energy_of_adsorption_at_10_Pa_eV": {"rev-vdW-DF2": [-0.06, 0.26, 0.59], "r²SCAN+rVV10": [-0.23, 0.1, 0.42], "optB88-vdW": [-0.08, 0.25, 0.58]}, "log10_rate_constant_per_s": {"rev-vdW-DF2": [3.3, 6.2, 8.3], "r²SCAN+rVV10": [1.5, 4.8, 7.0], "optB88-vdW": [3.1, 6.1, 8.2], "range": [1.8, 1.4, 1.3]}, "unbound_at_this_structure_or_too_weakly_bound_for_a_rate_in": ["RPBE"]}, "in_rev-vdW-DF2": {"bonded": "N to 1 Al and 1 Ir; C to 1 Ir; N to 1 Al", "bonds_to_the_slab_Å": {"N5–Al(s)": [1.99], "N5–Ir(s)": [2.21], "C6–Ir(s)": [2.15], "N11–Al(s)": [2.07]}, "own_bonds_Å": {"C1–N5": 1.47, "N5–C6": 1.48, "C6–C7": 1.53, "C6–N11": 1.55, "N11–C13": 1.48}, "bader_charge_e": -0.89, "bader_charges_e": {"C1": 0.3, "N5": -1.2, "C6": 0.4, "C7": 0.02, "N11": -1.12, "C13": 0.3}, "work_function_eV": {"clean": 5.22, "with_it": 3.97}, "d_band_centre_of_the_bonded_atoms_when_clean_eV": -1.69, "largest_move_of_a_slab_atom_Å": 0.3, "wavenumbers_cm-1": "93 126 132 173 207 243 257 287 299 319 345 365 409 505 526 608 718 798 912 1000 1012 1029 1048 1065 1091 1128 1146 1153 1342 1349 1388 1396 1418 1422 1426 1435 1441 1455 2893 2902 2939 2958 2977 2981 3010 3022 3031 3289", "poses_and_their_eV_above_it_on_the_structures_mesh": [["N to 1 Al and 1 Ir; C to 1 Ir; N to 1 Al", 0.0], ["N to 1 Al and 1 Ir; C to 1 Ir; N to 1 Al", 0.04], ["N to 1 Al and 1 Ir; C to 1 Al and 1 Ir; N to 1 Al", 0.13], ["N to 1 Al and 1 Ir; C to 1 Ir; N to 1 Ir", 0.19], ["N to 1 Al and 1 Ir; C to 1 Al and 1 Ir; N to 1 Al", 0.2]], "structure_Å": "C1 0.00 0.00 2.72; H2 0.16 -1.05 2.42; H3 0.70 0.22 3.54; H4 -1.04 0.08 3.08; N5 0.27 0.86 1.55; C6 0.30 2.32 1.79; C7 1.31 2.70 2.88; H8 2.28 2.23 2.64; H9 1.00 2.36 3.88; H10 1.47 3.78 2.91; N11 -1.13 2.79 2.18; H12 -1.60 1.99 2.64; C13 -1.23 3.95 3.09; H14 -0.80 3.75 4.08; H15 -2.29 4.21 3.19; H16 -0.72 4.81 2.63; Al(s) 1.63 0.52 0.15; Ir(s) -1.05 0.66 -0.22; Ir(s) 0.67 3.04 -0.19; Al(s) -1.94 3.07 0.29"}, "run_times": ["a search for a fragment's poses with the learned potential PET-MAD (80 atoms): 534 s on 16 vCPUs (Intel Xeon).", "relaxations with a learned potential, and not DFT (80 atoms): 20 s on one shared H100.", "rev-vdW-DF2 relaxation of a slab, 6 runs (64 to 80 atoms): 18 to 145 s each on 16 vCPUs (AMD EPYC, Intel Xeon).", "rev-vdW-DF2 single point on a slab, with a search for lower electronic states, 3 runs (64 to 80 atoms): 18 to 231 s each on 16 vCPUs (AMD EPYC, Intel Xeon).", "r²SCAN+rVV10 single point on a slab, with a search for lower electronic states, 2 runs (64 to 80 atoms): 67 to 110 s each on 16 vCPUs (AMD EPYC).", "optB88-vdW single point on a slab, with a search for lower electronic states, 2 runs (64 to 80 atoms): 24 to 80 s each on 16 vCPUs (AMD EPYC, Intel Xeon).", "RPBE single point on a slab, with a search for lower electronic states, 2 runs (64 to 80 atoms): 18 to 52 s each on 16 vCPUs (AMD EPYC).", "rev-vdW-DF2 force constants of an adsorbate by finite differences in the DFT code, 3 runs (80 atoms): 431 to 809 s each on 16 vCPUs (Intel Xeon)."]}